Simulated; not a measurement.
{"formula": "LiCaPaS4", "space_group": "Imma", "property": "orbital make-up of the electronic states", "method": {"name": "r²SCAN+rVV10, with Löwdin's projections of the states", "program": "our DFT code", "known_error": "In our tests on 61 crystals, our DFT code and VASP agreed within 0.05 eV on a centre and 1 point on a share nine times in ten, but another choice of orbitals often changes a share by 10 to 60% of itself, and typically moves a centre by 0.1 eV, or by 0.3 for an early metal's d and 0.7 for a metal's p."}, "notes": ["Our DFT code projects the states on free atoms' orbitals, made orthogonal by Löwdin's method, and our own script averages over energy, so counts and shares are approximate.", "A shell's centre is the mean energy of the middle 80% of its filled states, over all its element's atoms, and its marks are the means around their 10% and 90% points. Its count includes its share of the bonds, so a formally empty shell has one too.", "Energies are from the valence-band top, and states are counted down to −12 eV, or −17 for Pa 6d and S 3p. A shell may have gaps between its marks, so its centre is a mean and needn't be a level. Weight in a distant band can pull a mark far out, and the centre too.", "In reality the 5f states of Pa are much changed by spin–orbit coupling and by correlation, which are left out, so their figures are only a rough guide.", "The shares of the highest filled and the lowest empty state are means over any states that are degenerate with them. Those within 0.3 eV can differ, since a flatter band nearby can outweigh that state.", "The rest of the states lies in shells that aren't named, such as most elements' outer s, or in no orbital, as between the atoms. Most metals' empty p shells aren't projected on, so their neighbours' counts and shares take in part of that weight.", "The empty d shell of Ca is projected on for the shares, and not for the counts.", "The d shells of Ca and Pa are wide enough to take in part of the neighbours' states, so their weight in the filled states can be too high.", "The remaining notes are on the crystal's structure and ground state.", "Few compounds of Pa have been made, so a missing competing phase is likelier than usual.", "The gap in r²SCAN+rVV10 is typically 20 to 30% too narrow, by our tests.", "With spin–orbit coupling a gap in r²SCAN+rVV10 is usually too narrow, so it needn't be nearer the real one than the gap without."], "values": {"filled_shells": {"Pa 6d": {"electrons_per_atom": 2.7, "centre_eV": null, "lower_mark_eV": null, "upper_mark_eV": -1.4}, "Pa 5f": {"electrons_per_atom": 1.6, "centre_eV": -1.05, "lower_mark_eV": -3.1, "upper_mark_eV": -0.5}, "S 3p": {"electrons_per_atom": 4.7, "centre_eV": -1.5, "lower_mark_eV": -2.7, "upper_mark_eV": -0.6}}, "shares_within_0.3_eV_of_the_valence_band_top_percent": {"S 3p": 90, "Pa 5f": 5, "Ca 3d": 2, "Pa 6d": 2, "the rest": 1}, "shares_within_0.3_eV_of_the_conduction_band_bottom_percent": {"Pa 5f": 94, "S 3p": 2, "Pa 6d": 2, "Ca 3d": 1, "the rest": 1}, "shares_of_the_highest_filled_state_percent": {"S 3p": 97, "Pa 6d": 1, "the rest": 2}, "shares_of_the_lowest_empty_state_percent": {"Pa 5f": 95, "S 3p": 2, "Ca 3d": 1, "the rest": 2}}, "structure": {"cell": {"a": 7.812, "b": 8.121, "c": 11.122}, "sites": [["Li", "4e", 0, 0.25, 0.6457], ["Ca", "4c", 0.25, 0.25, 0.25], ["Pa", "4a", 0, 0, 0], ["S", "8h", 0, 0.006, 0.2317], ["S", "8i", 0.2275, 0.25, 0.9969]], "relaxed_in": "r²SCAN+rVV10", "starting_structure": "a calculated one from the Alexandria database"}, "ground_state": {"method": "r²SCAN+rVV10", "program": "our DFT code", "energy_above_hull_meV_per_atom": 46, "magnetic_order": "none"}, "notes_on_the_results": {"notes": ["Part of Pa 6d lies far down, among the s bands, which pull its lower mark down to −11.4 eV, and can pull its centre too, which comes out at −3.89 eV, so neither is given as a value."]}, "run_times": {"this_property": ["Our DFT code, r²SCAN+rVV10 single point with density of states, 2 runs (14 atoms, 4×4×4 k-mesh, 9×9×9 k-mesh for the density of states): 32 to 42 s each on 16 vCPUs (Intel Xeon).", "Of these, the runs added for the analysis of the shells (methods run: r²SCAN+rVV10) used 11 vCPU-minutes.", "Of these, the runs added for the analysis of the band edges (methods run: r²SCAN+rVV10) used 8.5 vCPU-minutes.", "A calculation may also rest on runs that weren't added for it."]}}